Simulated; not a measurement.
{"formula": "Ga2GeSe", "space_group": "I-42d", "property": "point defect", "of": {"defect": "Ge on Se's site"}, "method": {"name": "HSE06 supercell at one k-point, with the atoms held where r²SCAN left them after a search in PBEsol, and corrected for its size", "program": "VASP 6.6.1, with our DFT code for the band gap and the permittivities, and pydefect 0.10.1 for the correction", "known_error": "This sort of defect wasn't checked systematically, but donors' levels deeper than 0.1 eV were 0.3 eV from measured ones on average, and anion vacancies' 0.5 eV."}, "notes": ["Charges from 0 to −2 were calculated, in a supercell of 48 atoms whose images lie 10.7 Å apart. There, at one mean-value k-point, away from Γ, VASP relaxed seven defect structures with PBEsol, and then, with r²SCAN, the best at each charge that the defect held. A relaxation stops, often at its first step in the second functional, once it is predicted to gain under 4 meV more in the first or 8 meV in the second, and that gain is counted. One that runs out of steps may have up to 50 meV left. The size correction (after Kumagai and Oba) uses a static permittivity of 15.5 to 16.4 by axis.", "Only the nearest neighbours are listed, so longer bonds may be left out."], "caution": "Some of these results are doubtful; see the notes after them.", "values": {"host_band_gap_eV": 1.2, "stable_charges": [0, -1, -2], "further_charges_may_be_stable": true, "transition_levels": [{"charges": "0/-1", "above_valence_band_eV": null, "below_conduction_band_eV": null}, {"charges": "-1/-2", "above_valence_band_eV": null, "below_conduction_band_eV": null}]}, "structure": {"cell": {"a": 5.728, "c": 11.579}, "sites": [["Ga", "8d", 0.2283, 0.25, 0.125], ["Ge", "4a", 0, 0, 0], ["Se", "4b", 0, 0, 0.5]], "relaxed_in": "r²SCAN", "starting_structure": "a calculated one from the Alexandria database"}, "ground_state": {"method": "r²SCAN", "program": "our DFT code", "energy_above_hull_meV_per_atom": 0, "magnetic_order": "none"}, "notes_on_the_results": {"notes": ["VASP then ran HSE06 on three of the defect's structures and on the perfect cell, with the atoms held. Those are the states that were stable in r²SCAN or might become so, and the hybrid hasn't tested any other charge. The valence-band top is the perfect cell's highest level, moved by r²SCAN's step from its k-point to the true top, and the gap of 1.2 eV is HSE06's by our DFT code.", "A carrier that is widely spread in r²SCAN isn't shown to be localised in the hybrid. In so small a cell its exchange with itself and the size correction then make its level too deep, so that isn't settled. In our tests such acceptors came out 0.15 to 0.35 eV deeper than measured.", "As the Fermi level rises through the gap, the defect's charge goes from 0 to −1, then −2. (0/−1) isn't settled, and came out 0.48 eV above the valence-band top and 0.72 eV below the conduction-band bottom. (−1/−2) isn't settled, and came out 0.74 eV above the valence-band top and 0.46 eV below the conduction-band bottom. No positive state was found to be stable in the gap.", "Counting from the valence-band top, the study from r²SCAN's energies, in the same gap, has (0/−1) at 0.28 eV; (−1/−2) at 0.55 eV.", "At a charge of −2, it has 4 Ga at 2.41 Å, where Se had 4 Ga at 2.56 Å. At a charge of −1, with one unpaired electron and 60% of the atoms' spin on three Ge and two Ga, it has 4 Ga at 2.42 to 2.47 Å, where Se had 4 Ga at 2.56 Å. At a charge of 0, it has 4 Ga at 2.43 to 2.55 Å, where Se had 4 Ga at 2.56 Å.", "At a charge of 0 a carrier has a wide orbital, which in so small a cell gains up to 0.11 eV too much by exchange with itself, so it may be bound that much less.", "No run was made at a positive charge, since the search stops where PBEsol shows no level of the defect's own for more holes, so such a state isn't ruled out.", "The remaining notes are on the crystal's structure and ground state.", "At its size, the gap in r²SCAN is typically 20 to 40% too narrow, by our tests, and can be under half the real one."]}, "run_times": {"this_property": ["Our DFT code, r²SCAN single point (8 atoms, 75 k-points): 15 s on 4 vCPUs (Intel Xeon).", "Our DFT code, HSE06 single point with band energies (8 atoms, 75 k-points, bands at 1 k-point): 26 s on 16 vCPUs (AMD EPYC).", "Our DFT code, r²SCAN single point with band energies (8 atoms, 5×5×5 k-mesh, bands at 4 k-points): 10 s on 4 vCPUs (AMD EPYC).", "Our DFT code, r²SCAN DFPT Γ-point phonons, permittivity and Born charges with their ground state (8 atoms, 147 k-points, further k-points of its own for the field's response): 79 s on 16 vCPUs (AMD EPYC).", "pydefect, finite-size charge corrections, 7 runs: 2 to 3 s each on 4 vCPUs, summing to 15 s.", "Its runs, timed or not, include those on the perfect crystal, and the semilocal search for the defect's structures."]}}